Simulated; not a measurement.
{"formula": "TlCdBr3", "space_group": "Pnma", "property": "phonon spectrum", "method": {"name": "harmonic phonons by finite displacements in r²SCAN+rVV10", "program": "The DFT code for the forces and phonopy 4.13 for the interpolation, with our own scripts for the force constants and sums", "known_error": "In our tests of r²SCAN on insulators without moments, the highest optical frequency at Γ, without any longitudinal shift, was typically 1.3% from the measured one (91 crystals) and the entropy at 298 K 1.2% (62), with nine in ten within about 6 and 4%, but one soft polar mode was 30% too low."}, "notes": ["The force constants are from frozen waves at 8 distinct wavevectors, on a superlattice that is at least 8 Å across.", "The LO–TO splitting is from Born charges and ε∞ found by perturbation theory with r²SCAN.", "The optical frequencies at Γ are without the shift of the longitudinal modes.", "On a superlattice under 10 Å across the displacements may be off by 5% or more, since it has few of the long waves on which they rest.", "The sums over the modes are given whether or not the crystal survives to each temperature, and leave out anharmonicity and thermal expansion.", "An instability between the calculated wavevectors could be missed, as could a weak one to a uniform strain.", "The Debye temperature is that of a Debye spectrum with the same mean frequency, and can lie far from the usual one, which rests on the sound waves.", "The dispersion's lines are in the reciprocal axes of the conventional cell, and run from Γ up to the wave that doubles the primitive cell. A point with * is interpolated, which is least sure for the lowest branches, and can make a real mode imaginary. At ζ = 0 the longitudinal modes have their shift for that direction. On a superlattice under 10 Å across, a low mode with * can be off by half or more, as one was in our test of HfVGe.", "Wavevectors q are in the reciprocal axes of the conventional cell.", "The vibrations are calculated without spin–orbit coupling, which can shift them with such heavy atoms.", "The remaining notes are on the crystal's structure and ground state.", "Without spin–orbit coupling, the gap in r²SCAN+rVV10 of a halide of Tl or Pb is typically about 10% too narrow.", "With spin–orbit coupling a gap in r²SCAN+rVV10 is usually too narrow, so it needn't be nearer the real one than the gap without."], "values": {"has_imaginary_modes": false, "highest_frequency_cm-1": 177, "optical_frequencies_at_gamma_cm-1": [21, 25, 26, 27, 33, 33, 33, 35, 36, 36, 39, 46, 48, 49, 50, 51, 51, 51, 52, 64, 67, 67, 67, 70, 72, 72, 72, 75, 75, 78, 82, 82, 84, 85, 86, 91, 95, 100, 107, 115, 117, 117, 117, 130, 130, 131, 137, 140, 141, 141, 147, 148, 149, 155, 165, 172, 174], "highest_longitudinal_frequency_at_gamma_cm-1": 177, "frequencies_at_zone_boundary_cm-1": {"q = (0, 0, 1/2)": [13, 13, 15, 15, 27, 27, 31, 31, 31, 31, 34, 34, 35, 35, 42, 42, 50, 50, 51, 51, 58, 58, 67, 67, 68, 68, 71, 71, 72, 72, 75, 75, 82, 82, 84, 84, 86, 86, 93, 93, 107, 107, 113, 113, 117, 117, 131, 131, 134, 134, 140, 140, 147, 147, 149, 149, 168, 168, 175, 175], "q = (1/2, 0, 0)": [18, 18, 26, 26, 27, 27, 29, 29, 30, 30, 36, 36, 40, 40, 46, 46, 47, 47, 51, 51, 56, 56, 60, 60, 69, 69, 70, 70, 70, 70, 76, 76, 79, 79, 86, 86, 87, 87, 94, 94, 108, 108, 116, 116, 124, 124, 126, 126, 135, 135, 142, 142, 146, 146, 157, 157, 159, 159, 172, 172], "q = (1/2, 0, 1/2)": [20, 20, 24, 24, 27, 27, 28, 28, 30, 30, 36, 36, 45, 45, 46, 46, 46, 46, 52, 52, 54, 54, 60, 60, 69, 69, 70, 70, 71, 71, 75, 75, 79, 79, 86, 86, 89, 89, 90, 90, 113, 113, 115, 115, 124, 124, 126, 126, 136, 136, 141, 141, 143, 143, 151, 151, 167, 167, 170, 170], "q = (0, 1/2, 0)": [26, 26, 30, 30, 30, 30, 35, 35, 36, 36, 45, 45, 49, 49, 49, 49, 56, 56, 63, 63, 67, 67, 70, 70, 71, 71, 80, 80, 82, 82, 84, 84, 86, 86, 87, 87, 97, 97, 98, 98, 99, 99, 108, 108, 128, 128, 128, 128, 140, 140, 142, 142, 152, 152, 153, 153, 161, 161, 161, 161], "q = (0, 1/2, 1/2)": [26, 26, 29, 29, 31, 31, 36, 36, 36, 36, 46, 46, 48, 48, 49, 49, 56, 56, 63, 63, 66, 66, 70, 70, 72, 72, 79, 79, 83, 83, 83, 83, 86, 86, 87, 87, 97, 97, 97, 97, 101, 101, 105, 105, 128, 128, 128, 128, 141, 141, 142, 142, 152, 152, 153, 153, 161, 161, 162, 162], "q = (1/2, 1/2, 1/2)": [28, 28, 28, 28, 34, 34, 34, 34, 42, 42, 42, 42, 50, 50, 50, 50, 57, 57, 57, 57, 67, 67, 67, 67, 76, 76, 76, 76, 83, 83, 83, 83, 86, 86, 86, 86, 96, 96, 96, 96, 104, 104, 104, 104, 130, 130, 130, 130, 143, 143, 143, 143, 152, 152, 152, 152, 160, 160, 160, 160], "q = (1/2, 1/2, 0)": [28, 28, 28, 28, 35, 35, 35, 35, 40, 40, 40, 40, 50, 50, 50, 50, 57, 57, 57, 57, 67, 67, 67, 67, 76, 76, 76, 76, 82, 82, 82, 82, 87, 87, 87, 87, 96, 96, 96, 96, 104, 104, 104, 104, 130, 130, 130, 130, 143, 143, 143, 143, 152, 152, 152, 152, 160, 160, 160, 160]}, "dispersion_cm-1": {"(ζ, 0, 0)": {"ζ = 0": [0, 0, 0, 21, 25, 26, 27, 33, 33, 35, 36, 36, 36, 41, 46, 48, 50, 50, 51, 51, 51, 52, 64, 67, 67, 70, 72, 72, 72, 75, 75, 78, 78, 82, 82, 85, 86, 91, 95, 95, 102, 107, 115, 117, 117, 117, 131, 131, 137, 140, 141, 141, 145, 148, 149, 155, 159, 165, 172, 175], "ζ = 1/4*": [11, 15, 19, 21, 26, 26, 28, 31, 32, 34, 34, 35, 35, 44, 45, 48, 48, 49, 50, 50, 52, 54, 65, 66, 68, 68, 69, 71, 72, 73, 75, 77, 80, 80, 82, 85, 87, 90, 94, 95, 104, 111, 114, 116, 119, 120, 129, 129, 133, 139, 141, 143, 144, 148, 152, 156, 159, 163, 172, 173], "ζ = 1/2": [18, 18, 26, 26, 27, 27, 29, 29, 30, 30, 36, 36, 40, 40, 46, 46, 47, 47, 51, 51, 56, 56, 60, 60, 69, 69, 70, 70, 70, 70, 76, 76, 79, 79, 86, 86, 87, 87, 94, 94, 108, 108, 116, 116, 124, 124, 126, 126, 135, 135, 142, 142, 146, 146, 157, 157, 159, 159, 172, 172]}, "(0, ζ, 0)": {"ζ = 0": [0, 0, 0, 21, 25, 26, 27, 33, 33, 33, 36, 36, 36, 39, 46, 48, 49, 50, 51, 51, 51, 52, 64, 67, 67, 70, 72, 72, 72, 75, 75, 78, 81, 82, 83, 84, 85, 86, 91, 95, 100, 107, 115, 117, 117, 130, 131, 131, 137, 140, 141, 141, 147, 148, 149, 155, 156, 165, 172, 174], "ζ = 1/4*": [25, 26, 26, 31, 32, 33, 33, 34, 37, 39, 39, 40, 42, 44, 47, 49, 49, 55, 55, 57, 65, 65, 67, 68, 71, 71, 73, 74, 74, 76, 77, 80, 83, 84, 85, 86, 93, 94, 98, 106, 106, 108, 109, 110, 122, 123, 130, 131, 140, 141, 141, 143, 144, 144, 149, 156, 157, 162, 163, 167], "ζ = 1/2": [26, 26, 30, 30, 30, 30, 35, 35, 36, 36, 45, 45, 49, 49, 49, 49, 56, 56, 63, 63, 67, 67, 70, 70, 71, 71, 80, 80, 82, 82, 84, 84, 86, 86, 87, 87, 97, 97, 98, 98, 99, 99, 108, 108, 128, 128, 128, 128, 140, 140, 142, 142, 152, 152, 153, 153, 161, 161, 161, 161]}, "(0, 0, ζ)": {"ζ = 0": [0, 0, 0, 21, 25, 26, 27, 33, 33, 33, 35, 36, 36, 39, 47, 48, 49, 50, 51, 51, 52, 59, 64, 67, 67, 67, 72, 72, 72, 75, 75, 78, 82, 82, 82, 84, 85, 86, 91, 95, 100, 107, 115, 117, 117, 117, 130, 131, 131, 138, 140, 141, 146, 147, 148, 149, 165, 172, 174, 177], "ζ = 1/4*": [7, 8, 14, 19, 21, 28, 29, 32, 32, 33, 35, 35, 36, 37, 42, 45, 50, 50, 51, 52, 56, 58, 65, 67, 67, 68, 71, 72, 72, 75, 75, 76, 82, 82, 83, 84, 85, 86, 92, 94, 102, 108, 114, 116, 117, 117, 131, 131, 132, 137, 140, 140, 146, 147, 149, 149, 166, 171, 175, 176], "ζ = 1/2": [13, 13, 15, 15, 27, 27, 31, 31, 31, 31, 34, 34, 35, 35, 42, 42, 50, 50, 51, 51, 58, 58, 67, 67, 68, 68, 71, 71, 72, 72, 75, 75, 82, 82, 84, 84, 86, 86, 93, 93, 107, 107, 113, 113, 117, 117, 131, 131, 134, 134, 140, 140, 147, 147, 149, 149, 168, 168, 175, 175]}}, "density_of_states": {"bin_width_cm-1": 10, "percent_of_modes": [0, 1, 7, 11, 9, 6, 7, 10, 9, 6, 5, 2, 5, 4, 8, 5, 4, 1]}, "mean_frequency_cm-1": 85, "mean_frequency_by_element_cm-1": {"Tl": 39, "Cd": 94, "Br": 97}, "debye_temperature_of_the_mean_frequency_K": 163, "widest_gap_cm-1": 0, "zero_point_energy_meV_per_atom": 15.8, "vibrational_free_energy_meV_per_atom": {"50 K": 13, "100 K": 3, "200 K": -32, "298 K": -79, "600 K": -269, "1000 K": -581}, "vibrational_entropy_J_per_K_mol_atoms": {"50 K": 12.3, "100 K": 25.4, "200 K": 41.4, "298 K": 51.1, "600 K": 68.4, "1000 K": 81.1}, "isochoric_heat_capacity_J_per_K_mol_atoms": {"50 K": 15.6, "100 K": 21.6, "200 K": 24.0, "298 K": 24.5, "600 K": 24.8, "1000 K": 24.9}, "isochoric_specific_heat_at_298_K_J_per_g_K": 0.22, "mean_on_site_force_constant_N_per_m": {"Tl": 22, "Cd": 73, "Br": 51}, "rms_displacement_along_one_axis_at_298_K_Å": {"Tl": 0.182, "Cd": 0.146, "Br": 0.145}, "rms_displacement_along_one_axis_at_0_K_Å": {"Tl": 0.049, "Cd": 0.047, "Br": 0.052}, "rms_displacement_by_axis_at_298_K_Å": {"Tl": {"a": 0.204, "b": 0.167, "c": 0.174}, "Cd": {"a": 0.161, "b": 0.127, "c": 0.148}, "Br": {"a": 0.151, "b": 0.14, "c": 0.143}}}, "structure": {"cell": {"a": 9.331, "b": 4.115, "c": 15.331}, "sites": [["Tl", "4c", 0.0666, 0.25, 0.1758], ["Cd", "4c", 0.3333, 0.25, 0.9431], ["Br", "4c", 0.2093, 0.25, 0.7856], ["Br", "4c", 0.3361, 0.25, 0.5067], ["Br", "4c", 0.4744, 0.25, 0.1056]], "relaxed_in": "r²SCAN+rVV10", "starting_structure": "a measured one from the Crystallography Open Database"}, "ground_state": {"method": "r²SCAN+rVV10", "program": "dft", "energy_above_hull_meV_per_atom": 0, "magnetic_order": "none"}, "notes_on_the_results": {"notes": ["The zone's boundary is listed only where a wave doubles the cell. The softest mode there has 47% of its kinetic energy on Tl, 36% on Br and 17% on Cd, and moves the atoms mostly along a. Tl moves furthest.", "The spectrum has no gap wider than 6 cm⁻¹."]}, "run_times": {"this_property": ["r²SCAN+rVV10 single point (20 atoms, 48 k-points): 45 s on 4 vCPUs (AMD EPYC).", "r²SCAN+rVV10 single point, 82 runs: from 15 s (20 atoms, 48 k-points) to 93 s (40 atoms, 24 k-points) on 16 vCPUs, summing to 57 min.", "r²SCAN DFPT permittivity and Born charges with their ground state (20 atoms, 16 k-points, further k-points of its own for the field's response): 24 s on 16 vCPUs (AMD EPYC).", "phonopy, phonon spectrum and thermal properties from given force constants (20 atoms): 3 s on 4 vCPUs (AMD EPYC).", "phonopy, phonon density of states from given force constants (20 atoms): 1 s on 4 vCPUs (AMD EPYC).", "phonopy, phonon dispersion from given force constants (20 atoms): 2 s on 4 vCPUs (AMD EPYC).", "Together these used 15 vCPU-hours."]}}